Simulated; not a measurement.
{"formula": "YSiSe3", "space_group": "P2_1/c", "property": "lattice thermal conductivity", "of": {"temperature_K": 600}, "method": {"name": "the phonons' Boltzmann equation with three-phonon, four-phonon and isotope scattering, and wave-like tunnelling between branches, on forces from r²SCAN", "program": "The DFT code, phono3py 4.13 and FourPhonon 1.3, with our own scripts for the force constants", "known_error": "In our tests near 300 K, some in PBEsol, crystals that were too anharmonic for this method or had imaginary modes came out at 0.3 to 4 times the measured value."}, "notes": ["The crystal is taken as perfectly ordered, and any mixing of its elements on one kind of site, as in a solid solution, would usually lower the conductivity, and greatly if their masses differ widely.", "An element's sites are numbered in the order in which the structure lists them.", "Wavevectors q are in the reciprocal axes of the conventional cell.", "The remaining notes are on the crystal's structure and ground state.", "The gap in r²SCAN is typically 20 to 30% too narrow, by our tests."], "caution": "Some of these results are doubtful; see the notes after them.", "values": {"conductivity_W_per_m_K": null}, "structure": {"cell": {"a": 6.759, "b": 7.465, "c": 11.584, "beta": 122.96}, "sites": [["Y", "4e", 0.2043, 0.1239, 0.2512], ["Si", "4e", 0.1421, 0.6029, 0.0637], ["Se", "4e", 0.0806, 0.1747, 0.9275], ["Se", "4e", 0.2777, 0.6933, 0.9328], ["Se", "4e", 0.4171, 0.0267, 0.7646]], "relaxed_in": "r²SCAN", "starting_structure": "a calculated one from the Alexandria database"}, "ground_state": {"method": "r²SCAN", "program": "dft", "energy_above_hull_meV_per_atom": 28, "magnetic_order": "none"}, "notes_on_the_results": {"notes": ["The conductivity isn't settled, since at 600 K the calculated widths of its phonons are on average 13.2% of their frequencies, and we trust this perturbation theory only up to 8%. Without four-phonon scattering, whose calculated rates are unsure once they are so high, the mean width would be 6.9%. The fitted force constants give no imaginary phonon.", "The solution itself came to 0.43 W/(m K), as a mean over directions. That and the figures below may be far off, and count as no values. In our tests, crystals that were too anharmonic mostly came out at 0.4 to 0.9 times their measured conductivities, but CuI at 4 times. The force constants were fitted to the forces in 70 randomly displaced supercells, with Born charges found by perturbation theory with r²SCAN.", "By direction, the solution came to 0.43 W/(m K) along a, 0.49 along b and 0.43 along c, and its principal values are 0.35, 0.45 and 0.49. The lowest lies 28° from the normal to a and b.", "The heat capacity is 1.65 MJ/(m³ K). In displacements as large as classical thermal motion's, the cubic forces are 24% of the harmonic ones. The strongest bonds set that figure, which says little of a loosely held atom. Over all the modes, most of which carry little heat, the phonons' widths are on average 13.2% of their frequencies, and would be 6.9% without four-phonon scattering. Four-phonon collisions make 37% of the scattering of those that carry the heat.", "Half of the heat is carried by phonons below 60 cm⁻¹, and nine tenths below 169, in a spectrum that reaches 558 and whose widest gap runs from 292 to 410. Half is carried by free paths of over 0.65 nm, in modes that hold 3.3% of the heat capacity. Half is carried by phonons that are faster than 1.4 km/s, and half by those that live longer than 0.61 ps. These medians follow whichever modes still carry the heat, so more scattering can raise them.", "By frequency, in steps of 20 cm⁻¹ from zero, the shares of the heat are 11, 22, 16, 12, 8, 6, 6, 6, 5 and 4%, with 3% above 200. By branch, counted from the lowest at each wavevector, the first 6 carry 6, 5, 15, 12, 12 and 3%, and the other 54 together 46%.", "These are the 8 modes with the largest shares of the heat on this mesh of 315 wavevectors, each with its number of equivalent wavevectors, its frequency, speed and lifetime, and their joint share: branch 3 at q = (0, 1/7, 0), ×2, 17 cm⁻¹, 2.6 km/s, 10 ps, 5.1%; branch 4 at q = (1/9, 0, 0), ×2, 24 cm⁻¹, 3.6 km/s, 3.0 ps, 2.8%; branch 4 at q = (0, 1/7, 0), ×2, 28 cm⁻¹, 4.2 km/s, 1.8 ps, 2.4%; branch 1 at q = (0, 0, 1/5), ×2, 13 cm⁻¹, 1.9 km/s, 8.6 ps, 2.3%; branch 4 at q = (1/9, 0, −1/5), ×2, 25 cm⁻¹, 3.8 km/s, 1.8 ps, 1.8%; branch 5 at q = (2/9, 1/7, −1/5), ×4, 52 cm⁻¹, 3.5 km/s, 1.1 ps, 1.4%; branch 5 at q = (1/9, 2/7, −1/5), ×4, 61 cm⁻¹, 3.2 km/s, 1.4 ps, 1.4%; branch 5 at q = (1/9, 1/7, 0), ×4, 39 cm⁻¹, 3.9 km/s, 0.75 ps, 1.4%. The modes nearest Γ also stand for the longer waves that the mesh misses, so their shares, and those of the lowest frequencies, depend on the mesh. The four-phonon rates are sampled at random, so the lifetime and share of a mode that is scattered mostly that way can be far off.", "It would be 33% higher without four-phonon scattering, the same with one isotope of each element, and the same by relaxation times, which treat every collision as resisting the flow. Tunnelling between modes gives 69% of it, or 0.30 W/(m K), which is left out of the shares of the heat above. Our own correction for the longest sound waves, which phono3py's mesh samples poorly, gives 3% of the conductivity. In grains of 100 nm, whose walls scatter every phonon, it is 0.43 W/(m K), or 100% as much. That includes 0.30 W/(m K) of tunnelling, which was calculated again with the walls' scattering added to the modes' widths. Of the heat in those grains, tunnelling aside, half is carried below 61 cm⁻¹ and nine tenths below 170, and the lowest three branches carry 25%. With tunnelling, the conductivity within such a grain is 0.43 W/(m K) along a, 0.48 along b and 0.42 along c. Tunnelling isn't calculated again for the mean values without four-phonon scattering and with one isotope of each element, but is held at 0.30 W/(m K).", "By the fitted force constants, the lowest optical mode at Γ is 7 cm⁻¹, with 64% of its kinetic energy on Se (36% on Se2 and 26% on Se1) and 34% on Y; and the lowest mode of the waves that double the cell, at q = (0, 1/2, 0), is 21 cm⁻¹, with 59% of its kinetic energy on Se (33% on Se2 and 24% on Se1) and 38% on Y. Under 40 cm⁻¹ the fit can be off by tens of cm⁻¹, and can hide a weak instability. A mode can be low because its atoms are heavy, so these shares needn't show which atom is held most loosely.", "At 600 K its phonons are strongly damped. Heat then also shifts their frequencies, which is left out, and can change the value by a third or more.", "Its harmonic spectrum, by frozen waves, leaves it unsettled whether any mode is imaginary. The lowest came out at 4i cm⁻¹ at Γ."]}, "run_times": {"this_property": ["Drawing of randomly displaced supercells: 2 s on 4 vCPUs (Intel Xeon).", "r²SCAN single point, 74 runs: from 9 s (60 atoms, 6 k-points) to 1.7 min (100 atoms, 6 k-points) on 16 vCPUs, summing to 33 min.", "r²SCAN DFPT permittivity and Born charges with their ground state (20 atoms, 36 k-points, further k-points of its own for the field's response): 48 s on 16 vCPUs (AMD EPYC).", "phono3py and FourPhonon, phonon Boltzmann transport with three-phonon scattering and randomly sampled four-phonon processes, after a fit of force constants to given forces (20 atoms, 315 three-phonon q-points): 5.8 min on 16 vCPUs (Intel Xeon).", "Together these used 10 vCPU-hours."]}}